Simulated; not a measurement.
{"formula": "Mg3NiPd2", "space_group": "P-3m1", "property": "Bader charges", "method": {"name": "r²SCAN, with Bader's analysis of the density", "program": "our DFT code", "known_error": "In our tests on over 100 crystals, our DFT code's and VASP's mean charges of an element differed by 0.01 e in the median, and by about 0.3 e at most, in perchlorates, where our DFT code's match a calculation with all the electrons."}, "notes": ["Sites are numbered by element in the order of the structure's list, and are given only where an element's atoms differ by 0.05 e or more.", "A Bader charge is not an oxidation state: in a salt it's usually smaller, and in an alloy it also counts how the atoms share the space.", "Our own script averages the atoms' charges, and gives any maximum of the density on a bond between two like atoms of a non-metal or metalloid to those atoms.", "Electrons between the atoms, as in an electride, count as an atom's unless the density has a maximum there."], "caution": "The crystal's structure or ground state is in some doubt; see the notes after the results.", "values": {"mean_charges_e": {"Mg": 1.58, "Ni": -1.22, "Pd": -1.76}, "charges_of_unlike_sites_e": {"Pd1": -1.95, "Pd2": -1.57, "Pd3": -1.75}, "mean_basin_volumes_Å3": {"Mg": 5.5, "Ni": 21.2, "Pd": 26.4}}, "structure": {"cell": {"a": 4.402, "c": 10.78}, "sites": [["Mg", "2c", 0, 0, 0.2461], ["Mg", "2d", "1/3", "2/3", 0.0822], ["Mg", "2d", "1/3", "2/3", 0.5866], ["Ni", "2d", "1/3", "2/3", 0.8342], ["Pd", "1a", 0, 0, 0], ["Pd", "1b", 0, 0, 0.5], ["Pd", "2d", "1/3", "2/3", 0.3303]], "relaxed_in": "r²SCAN", "starting_structure": "a calculated one from the Alexandria database"}, "ground_state": {"method": "r²SCAN", "program": "our DFT code", "energy_above_hull_meV_per_atom": 40, "magnetic_order": "ferromagnetic", "kind_of_order_is_decided_in_this_method": false}, "notes_on_the_results": {"notes": ["The remaining notes are on the crystal's structure and ground state.", "The magnetic order is undecided, since the lowest states are too close to rank with confidence. DFT often gives a metal weak moments that the real one lacks, so this one's may not be real."]}, "run_times": {"this_property": ["Our DFT code, r²SCAN single point with Bader charges (12 atoms, 576 k-points, spin-polarised): 37 s on 16 vCPUs (Intel Xeon)."]}}